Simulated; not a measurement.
{"formula": "LaFe4Al8", "space_group": "I4/mmm", "property": "surface energy and work function", "of": {"face": "(1 1 0)", "termination": "half a plane of LaFe2, with 2 Al at 1.44 Å beneath it as cut"}, "method": {"name": "r²SCAN on a slab", "program": "dft", "known_error": "In our r²SCAN tests on four faces of Fe and Ni, work functions were 0.25 to 1.0 eV too low, and Fe's mean surface energy matched measurement; other magnets' are untested."}, "notes": ["The slab was started in the crystal's magnetic order, and no other was tried at the face.", "The surface stress is rough: in our test on one face of a metal, it went from 0.8 to 1.9 N/m with the mesh and the thickness.", "The moments are sizes, for each element's outermost atoms, however deep those lie. Each is within a sphere whose radius is about 0.4 of its atom's shortest bond, so a change in that bond at the face changes the value by that alone.", "The cut leaves half of one plane on each side, and a face that ends in a whole plane can have very different values.", "The cut breaks 25.3 Fe–Al (2.56 to 2.70 Å), 19.0 La–Al (3.08 to 3.23 Å), 12.7 La–Fe (3.39 Å) and 6.3 Al–Al (2.88 Å) bonds per nm², for the two new faces together.", "The slab is bare and stoichiometric. A learned potential (PET-OMat) chose its cut and starting positions, from which r²SCAN relaxed it. A reconstruction may have been missed, and no other thickness was tried.", "The remaining notes are on the crystal's structure and ground state.", "r²SCAN can give a metal moments that are too large, or that the real one lacks, and can choose the wrong order."], "values": {"surface_energy_J_per_m2": 1.88, "work_function_eV": 3.13, "tensile_surface_stress_averaged_over_directions_N_per_m": 1.0, "outer_atoms_move_out_from_slab_middle_A": {"La": 0.05, "Fe": -0.2}, "moment_within_spheres_of_topmost_atoms_μB": {"Fe": 2.8}, "their_moment_within_spheres_in_the_crystal_μB": {"Fe": 2.22}}, "structure": {"cell": {"a": 8.901, "c": 5.015}, "sites": [["La", "2a", 0, 0, 0], ["Fe", "8f", 0.25, 0.25, 0.25], ["Al", "8i", 0.3468, 0, 0], ["Al", "8j", 0.2712, 0.5, 0]], "relaxed_in": "r²SCAN", "starting_structure": "a calculated one from the Materials Project", "slab": {"atoms": 52, "thickness_A": 12.6, "surface_cell": {"a": 5.01, "b": 12.59, "gamma": 90.0}}}, "ground_state": {"method": "r²SCAN", "program": "dft", "energy_above_hull_meV_per_atom": 0, "magnetic_order": "antiferromagnetic"}, "notes_on_the_results": {"notes": ["Another cut of this face gives 1.78 J/m², as the mean of its two sides."]}, "run_times": {"this_property": ["The learned potential PET-OMat, first guess at the structure, which DFT may not use (26 atoms): 8 s on 4 vCPUs (AMD EPYC).", "The learned potential PET-OMat, screening and relaxations of candidate slabs, 4 runs: from 50 s (at most 96 atoms, 1 face) to 3.0 min (at most 183 atoms, 6 faces) on 16 vCPUs (AMD EPYC), summing to 6.6 min.", "r²SCAN relaxation in a fixed cell, 5 runs (spin-polarised, cell with vacuum): from 3.1 min (52 atoms, 24 k-points, 6 steps) to 6.3 min (78 atoms, 20 k-points, 5 steps) on 16 vCPUs (AMD EPYC), summing to 25 min.", "r²SCAN single point, 8 runs (spin-polarised): from 47 s (26 atoms, 616 k-points) to 4.3 min (52 atoms, 55 k-points, cell with vacuum) on 16 vCPUs (AMD EPYC), summing to 22 min.", "Together these used 14 vCPU-hours.", "These runs were for 5 cuts of its faces together."]}}